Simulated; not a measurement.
{"title": "Selective deposition: binding and first reactions of Hf(OtBu)₄ [tetrakis(tert-butoxo)hafnium] on bare amorphous HfO₂", "notation": "A star marks what is bound to the surface. OtBu is tert-butoxo.", "series": [{"series": "Selective deposition: Hf(OtBu)₄ [tetrakis(tert-butoxo)hafnium] on each surface", "what_changes": "the surface"}, {"series": "Selective deposition: each precursor on bare amorphous HfO₂", "what_changes": "the precursor"}], "method": {"slab": "The slab was cut from a glass that the learned potential PET-MAD-S 1.6 quenched from the melt, and that r²SCAN+rVV10 relaxed to zero stress. Its lower part is held, and carries three split water molecules. That potential placed the water, and annealed the slab, and r²SCAN+rVV10 then chose among several forms. For this record DFT relaxed all but the 49 held atoms of the slab's 93 (Hf₂₈H₆O₅₉), in a periodic cell of 11.05 by 10.82 Å at 92° (1.19 nm²) that is 35 Å high.", "dft": "Plane-wave PAW DFT, with a cutoff of 540 eV (around which the plane waves fade out), the Γ point alone, Gaussian smearing of 0.01 eV and a dipole correction. Each gas is one molecule in a box, at the same cutoff. Structures were converged on r²SCAN+rVV10's own forces, to 0.03 eV/Å unless a doubt says otherwise, by our optimiser, in which a learned potential only chooses the next point. Each energy is then a single point with a search for lower electronic states, magnetic ones included. The values in HSE06-D3(BJ), optB88-vdW, rev-vdW-DF2 and ωB97M-V are such single points on r²SCAN+rVV10's structures, and not those methods' own minima or saddles.", "search_for_poses": "Poses of the whole molecule were proposed by the learned potential PET-MAD-S 1.6.0 and another learned potential, from 240 starts and by brief heating. DFT relaxed 6 of the lowest. The bound state is the lowest that stayed whole, of those and of the reactions' own starts, and a lower one may exist.", "search_for_reactions": "The sorts of reaction were chosen by rule, from the molecule's groups and the face's sites. Each was searched with the potential PET-MAD (PET-MAD-S 1.6, learned from r²SCAN without spin), with D3(BJ) added, from many docked starts at a few sites of each kind and from the lowest poses, by climbing from half-made bonds and by driving them. A second search with a learned potential proposed further paths. DFT followed the likeliest paths of the likeliest sorts, going by their tops and by how firmly their products are held. A product is its own path's, and a lower one may lie at another site. A saddle has a negative curvature in DFT, and was followed down on both sides. No barrier was searched for between the gas, the bound state and a path's own start. A lower path, or another reaction altogether, may exist.", "warnings": "The optimiser's points go through the program's interface for dynamics, which can warn of a trajectory's energy whenever the search jumps to an unrelated structure. A real change of electronic state at a given structure shows against its single point, and is then listed as a doubt.", "states": "All of these are r²SCAN+rVV10's, unless a key names another method. An atom's number is its place in the cell, and a bonded neighbour is any atom within about 1.3 times the sum of the covalent radii, which at a saddle can be a mere contact. Energies count from the surface before the step, with any arriving gas far away. An imaginary wavenumber is from DFT's curvature along a direction that the optimiser's model gave, so its size is a lower limit. A slab's gap and edges are those of the whole thin slab at its k-points, surface states and underside included, so they aren't the material's own. Where a molecule has no bound empty level, its LUMO is a state of its box. The dipole is the whole cell's, and is positive where its positive end is on top. Lists of vibrations hold the other atoms still, and so can give a smaller imaginary one. Positions are those of the molecule and the atoms that hold it, with the vacuum along +z."}, "known_errors": ["This method's transition states missed our check against measurements: r²SCAN+rVV10 put 18 of 19, mostly of small molecules on silicon and metals, lower against the gas than experiments do, and was off by 0.38 eV on average (76% of their mean size, or 3.7 decades in a rate at 250 °C), and rev-vdW-DF2 by 0.30 eV (59%). A second check judged r²SCAN+rVV10's mean errors by pass marks that we fixed beforehand. Its measurements are mostly of small molecules, and its desorptions mostly of weakly bound ones, near 200 K. The 55 free-energy barriers to desorption from metals were 22% off, mostly too high, which passes, but is no better than guessing one value for all (rev-vdW-DF2 was 30% off, mostly too low, and misses). Without Au and Ag r²SCAN+rVV10's error is 32%, which would miss. The 31 on bare oxides and graphite were 18% off, which passes (rev-vdW-DF2 was 29% off, and misses). The 20 prefactors of desorption were 1.5 decades off, mostly too high, which only just passes, but is no better than guessing one value for all. The 16 free-energy barriers to a first reaction on metals were 26% off, mostly too low, which misses (rev-vdW-DF2 was 26% off, mostly too low, and misses). The 14 free-energy barriers to a layer's decomposition on metals were 51% off, mostly too high, which misses, and is no better than guessing one value for all (rev-vdW-DF2 was 50% off, and misses). The worst was four times too high, in a perfect layer that left its fragments no free site, and 3 more layers gave no value. The 10 chances that a precursor reacts at a collision were 4.2 decades off, too high in 8, which misses, and is no better than guessing one value for all (rev-vdW-DF2 was 4.0 decades off, too high in 8, and misses). About half of those references are our estimates from the dose that saturates a face, whereas the calculation is for its best site. The 12 chances that H₂ or CH₄ reacts at a collision with a metal were 1.6 decades off, too high in 12, which passes (rev-vdW-DF2 was 1.0 decades off, too high in 10, and passes). The 43 full layers' densities were 27% off, which misses. On metals the outcome was right for 42 of 43 molecules that react on heating, and 18 of 27 that leave whole, which misses. Another 5 of its slowest cases hadn't ended. No rate was checked for a precursor of Mo, Ru or Hf, on a native oxide, or for any precursor on a layer.", "In r²SCAN+rVV10, 39 bound states moved by 0.02 eV on average (1% of the binding), and by 0.2 eV at most. The tops of 34 fastest reactions moved by 0.11 eV (11% of the barrier): four were lower by 0.1 to 0.5 eV, and three were higher, the worst by 0.8 and 1.2 eV. Once a slower reaction's top fell by 0.5 eV, which made it the fastest. Both searches share their potentials and their rules for sites, so they can miss the same path.", "Outside the rates, energies are electronic ones, extrapolated to no smearing, with no zero-point, thermal or entropy terms and no spin–orbit coupling. They hold for this slab and coverage, and the slab's size wasn't varied for this case.", "The face is one ideal slab, without steps, defects or impurities other than any that its description names, and it carries one such molecule in each cell.", "These are calculated steps on ideal slabs, and no forecast of whether or where a film grows, even where the methods agree. A rule that we built on such steps called 22 of 50 published cases of selective deposition rightly (44%), where always saying “no selectivity” gets 25."], "doubts": ["This is one patch of 1.2 nm² of one glass, whose sites differ from each other and from other patches'.", "Some of these results are doubtful; see the notes after them."], "binding": {"value": {"quantity": "adsorption energy, which is negative where it binds. With its sign turned it's the barrier to desorption, if none lies in the way of adsorption", "eV": {"r²SCAN+rVV10": -3.72, "HSE06-D3(BJ)": -3.89, "optB88-vdW": -3.67, "rev-vdW-DF2": -2.98, "ωB97M-V": -4.06}, "agreement": "The slab's 5 methods with dispersion agree on the sign, and span 1.08 eV, or 29% of r²SCAN+rVV10's value."}, "relaxed_poses_above_the_lowest_in_r²SCAN+rVV10_eV": "0.00 (it reacted), 0.17, 0.42, 0.69, 0.75, 0.86. These are the relaxations' own energies, before any search for a lower magnetic state.", "held_by": "1 bond between its Hf and the face's O and 2 bonds between its O and the face's Hf", "shortest_distances_Å": {"its Hf to the face's O": 1.96, "its O to the face's Hf": 2.18}, "its_most_stretched_bond": "Hf–O, by 18%", "states": {"the surface alone": {"bonded_neighbours_Å": {"O82": "Hf64 1.97, Hf74 2.01", "Hf84": "O68 2.01, O83 2.01, O54 2.02, O81 2.06, O78 2.22"}, "bader_charges_e": {"O82": -1.26, "Hf84": 2.67}, "gap_eV": {"r²SCAN+rVV10": 4.29, "HSE06-D3(BJ)": 5.35}, "band_edges_from_the_vacuum_eV": {"r²SCAN+rVV10": {"highest_filled": -7.09, "lowest_empty": -2.8}, "HSE06-D3(BJ)": {"highest_filled": -7.79, "lowest_empty": -2.43}}, "dipole_e_Å": -0.37}, "the free molecule": {"bonded_neighbours_Å": {"Hf94": "O99 1.92, O141 1.92, O113 1.92, O127 1.92", "O113": "C110 1.41, Hf94 1.92"}, "bader_charges_e": {"Hf94": 2.64, "O113": -1.27}, "homo_lumo_gap_eV": {"r²SCAN+rVV10": 5.77, "HSE06-D3(BJ)": 6.29}}, "the bound molecule": {"bonded_neighbours_Å": {"O82": "Hf94 1.96, Hf64 2.09, Hf74 2.21", "Hf84": "O68 2.05, O81 2.06, O83 2.13, O113 2.18, O78 2.19, O54 2.23", "Hf94": "O127 1.94, O82 1.96, O99 1.96, O141 2.17, O113 2.27", "O113": "C110 1.49, Hf84 2.18, Hf94 2.27"}, "bader_charges_e": {"O82": -1.33, "Hf84": 2.73, "Hf94": 2.7, "O113": -1.23, "sum over the atoms from the gas": -0.03}, "gap_eV": {"r²SCAN+rVV10": 4.29, "HSE06-D3(BJ)": 5.44}, "dipole_e_Å": 0.33}}, "vibrations": {"method": "r²SCAN+rVV10, harmonic, with imaginary wavenumbers written as negative", "moving_atoms": "C16H36HfO6", "zero_point_energy_less_the_reactants_eV": 0.12, "wavenumbers_per_cm": [3168, 3161, 3153, 3149, 3146, 3143, 3129, 3124, 3115, 3112, 3111, 3111, 3107, 3102, 3098, 3097, 3096, 3095, 3094, 3087, 3085, 3082, 3081, 3065, 3046, 3035, 3031, 3028, 3026, 3024, 3020, 3017, 3013, 3008, 3004, 2990, 1531, 1523, 1509, 1504, 1503, 1494, 1492, 1491, 1489, 1487, 1485, 1482, 1480, 1477, 1474, 1472, 1470, 1467, 1463, 1461, 1459, 1455, 1454, 1448, 1407, 1403, 1401, 1398, 1379, 1378, 1376, 1374, 1372, 1368, 1367, 1359, 1261, 1258, 1253, 1252, 1250, 1247, 1244, 1240, 1209, 1192, 1189, 1177, 1056, 1051, 1045, 1044, 1041, 1040, 1039, 1035, 1022, 981, 951, 950, 949, 943, 920, 916, 913, 912, 909, 908, 908, 905, 894, 833, 792, 788, 774, 737, 726, 623, 552, 534, 528, 518, 516, 487, 486, 481, 474, 470, 466, 463, 456, 428, 403, 390, 380, 378, 370, 363, 361, 352, 326, 324, 310, 304, 294, 285, 281, 278, 273, 262, 256, 249, 244, 237, 228, 224, 219, 209, 202, 193, 185, 165, 160, 154, 143, 141, 139, 129, 120, 108, 103, 93, 91, 87, 81, 72, 59, 56, 53, 43, 35]}, "positions_Å": "O54 0.47 6.85 13.97; Hf64 2.31 10.09 14.73; O68 3.03 8.07 14.28; Hf74 4.66 11.79 16.49; O78 0.89 4.98 15.84; O81 3.36 5.27 15.45; O82 3.27 10.08 16.59; O83 0.95 8.65 15.84; Hf84 2.03 6.83 15.57; Hf94 3.25 9.31 18.38; C95 5.87 6.28 19.37; C96 6.11 7.79 19.30; C97 7.05 8.14 18.14; C98 6.73 8.25 20.62; O99 4.88 8.45 19.07; H100 6.82 5.75 19.46; H101 5.26 6.03 20.24; H102 5.38 5.95 18.46; H103 6.51 7.95 17.21; H104 7.97 7.54 18.18; H105 7.31 9.19 18.16; H106 6.96 9.32 20.60; H107 7.66 7.71 20.80; H108 6.05 8.06 21.45; C109 2.30 7.01 20.11; C110 1.90 6.47 18.74; C111 0.38 6.53 18.62; C112 2.42 5.05 18.63; O113 2.48 7.31 17.65; H114 1.87 7.99 20.31; H115 1.90 6.33 20.87; H116 3.38 7.03 20.23; H117 -0.08 5.99 19.45; H118 0.05 7.56 18.64; H119 0.03 6.07 17.69; H120 2.11 4.57 17.70; H121 3.51 5.03 18.68; H122 2.03 4.45 19.46; C123 -0.76 10.04 19.10; C124 0.53 10.81 19.41; C125 0.68 11.96 18.42; C126 0.50 11.31 20.85; O127 1.64 9.92 19.26; H128 -1.62 10.71 19.15; H129 -0.70 9.62 18.09; H130 -0.91 9.22 19.81; H131 0.63 11.58 17.40; H132 1.64 12.46 18.55; H133 -0.13 12.69 18.56; H134 -0.39 11.93 21.02; H135 0.47 10.47 21.54; H136 1.38 11.91 21.07; C137 4.07 13.20 20.01; C138 4.74 11.85 19.78; C139 4.41 10.95 20.97; C140 6.24 12.04 19.64; O141 4.23 11.23 18.57; H142 4.45 13.64 20.94; H143 4.26 13.87 19.18; H144 2.99 13.08 20.11; H145 4.78 11.40 21.89; H146 4.87 9.97 20.87; H147 3.33 10.82 21.07; H148 6.67 12.41 20.57; H149 6.47 12.76 18.85; H150 6.72 11.10 19.37"}, "reactions": [{"sort": "scission of its Hf–OtBu bond", "equation": "Hf(OtBu)₄ → Hf(OtBu)₃* + OtBu* (path 1 of 2)", "reacting_bonds": {"where_the_path's_search_began": "with the molecule's Hf brought to an O atom bonded to two Hf, and its O to a Hf atom bonded to five O", "bonds_to_form": ["Hf94–O82", "O141–Hf84"], "bonds_to_break": ["Hf94–O141"]}, "outcome": "Two saddles were found on the path.", "doubts": ["Some of these results are doubtful; see the notes after them."], "values": [{"quantity": "barrier, from the bound molecule to the highest saddle", "eV": {"r²SCAN+rVV10": 1.04, "HSE06-D3(BJ)": 1.11, "optB88-vdW": 1.04, "rev-vdW-DF2": 0.96, "ωB97M-V": 1.04}, "agreement": "The slab's 5 methods with dispersion span 0.15 eV, or 14% of r²SCAN+rVV10's value."}, {"quantity": "energy of the highest saddle, from the reactants apart", "eV": {"r²SCAN+rVV10": -2.68, "HSE06-D3(BJ)": -2.78, "optB88-vdW": -2.63, "rev-vdW-DF2": -2.02, "ωB97M-V": -3.03}, "agreement": "The slab's 5 methods with dispersion agree on the sign, and span 1.01 eV, or 38% of r²SCAN+rVV10's value."}, {"quantity": "reaction energy with all the products on the surface, from the reactants apart", "eV": {"r²SCAN+rVV10": -4.2, "HSE06-D3(BJ)": -4.36, "optB88-vdW": -3.99, "rev-vdW-DF2": -3.37, "ωB97M-V": -4.55}, "agreement": "The slab's 5 methods with dispersion agree on the sign, and span 1.18 eV, or 28% of r²SCAN+rVV10's value."}], "states": [{"state": "the path's start", "is": "a minimum", "energy_eV": -3.04, "lengths_Å": {"Hf94–O82": 2.15, "O141–Hf84": 4.17, "Hf94–O141": 1.96}, "bonded_neighbours_Å": {"O82": "Hf64 2.08, Hf74 2.10, Hf94 2.15", "Hf84": "O81 2.02, O68 2.03, O54 2.03, O83 2.08, O78 2.15, C139 2.73", "Hf94": "O113 1.92, O141 1.96, O99 1.97, O127 2.13, O82 2.15", "O141": "C138 1.40, Hf94 1.96"}, "bader_charges_e": {"O82": -1.35, "Hf84": 2.67, "Hf94": 2.69, "O141": -1.24, "sum over the atoms from the gas": 0.03}, "gap_eV": {"r²SCAN+rVV10": 3.96, "HSE06-D3(BJ)": 5.09}, "dipole_e_Å": 0.23, "other_bonds_since_the_reactants": "O72–Hf79, Hf74–O127 and Hf84–C139 formed"}, {"state": "saddle 1", "is": "a saddle", "energy_eV": -2.68, "lengths_Å": {"Hf94–O82": 2.07, "O141–Hf84": 2.94, "Hf94–O141": 2.11}, "angles_deg": {"O141–Hf94–O82": 85, "Hf94–O141–Hf84": 127}, "imaginary_wavenumber_per_cm": 29, "bonded_neighbours_Å": {"O82": "Hf64 2.04, Hf94 2.07, Hf74 2.10", "Hf84": "O68 2.02, O81 2.04, O83 2.08, O54 2.08, O78 2.18", "Hf94": "O113 1.92, O99 1.99, O82 2.07, O141 2.11, O127 2.15", "O141": "C138 1.44, Hf94 2.11"}, "bader_charges_e": {"O82": -1.33, "Hf84": 2.7, "Hf94": 2.7, "O141": -1.23, "sum over the atoms from the gas": -0.03}, "gap_eV": {"r²SCAN+rVV10": 4.34, "HSE06-D3(BJ)": 5.45}, "dipole_e_Å": 0.41, "other_bonds_since_the_reactants": "O72–Hf79 and Hf74–O127 formed"}, {"state": "intermediate 1", "is": "a minimum", "energy_eV": -2.86, "lengths_Å": {"Hf94–O82": 2.02, "O141–Hf84": 2.22, "Hf94–O141": 2.38}, "other_bonds_since_the_reactants": "Hf74–O127 formed"}, {"state": "saddle 2", "is": "a saddle", "energy_eV": -2.77, "lengths_Å": {"Hf94–O82": 2.0, "O141–Hf84": 2.04, "Hf94–O141": 3.06}, "angles_deg": {"O141–Hf94–O82": 72, "Hf94–O141–Hf84": 125}, "imaginary_wavenumber_per_cm": 20, "bonded_neighbours_Å": {"O82": "Hf94 2.00, Hf64 2.08, Hf74 2.15", "Hf84": "O141 2.04, O68 2.05, O81 2.05, O83 2.17, O78 2.20, O54 2.27", "Hf94": "O113 1.89, O99 1.98, O82 2.00, O127 2.04", "O141": "C138 1.43, Hf84 2.04"}, "bader_charges_e": {"O82": -1.34, "Hf84": 2.72, "Hf94": 2.66, "O141": -1.24, "sum over the atoms from the gas": 0.04}, "gap_eV": {"r²SCAN+rVV10": 4.39, "HSE06-D3(BJ)": 5.46}, "dipole_e_Å": 0.71, "other_bonds_since_the_reactants": "Hf74–O127 formed"}, {"state": "the path's end", "is": "a minimum", "energy_eV": -4.2, "lengths_Å": {"Hf94–O82": 1.95, "O141–Hf84": 1.92, "Hf94–O141": 5.4}, "bonded_neighbours_Å": {"O82": "Hf94 1.95, Hf74 2.22, Hf64 2.28", "Hf84": "O141 1.92, O68 2.04, O81 2.08, O78 2.11, O83 2.18, O54 2.27", "Hf94": "O99 1.94, O82 1.95, O113 2.09, O127 2.09, O72 2.13", "O141": "C138 1.41, Hf84 1.92"}, "bader_charges_e": {"O82": -1.3, "Hf84": 2.71, "Hf94": 2.64, "O141": -1.25, "sum over the atoms from the gas": -0.04}, "gap_eV": {"r²SCAN+rVV10": 4.28, "HSE06-D3(BJ)": 5.37}, "dipole_e_Å": 0.71, "other_bonds_since_the_reactants": "Hf24–O81, O72–Hf79, O72–Hf94, Hf74–O127 and Hf79–O113 formed, and O72–Hf74 parted"}], "vibrations_at_its_top": {"method": "r²SCAN+rVV10, harmonic, with imaginary wavenumbers written as negative", "moving_atoms": "C16H36HfO5", "zero_point_energy_less_the_reactants_eV": 0.13, "wavenumbers_per_cm": [3183, 3158, 3149, 3140, 3139, 3134, 3129, 3126, 3124, 3116, 3111, 3110, 3105, 3103, 3099, 3098, 3095, 3094, 3093, 3091, 3082, 3082, 3076, 3067, 3038, 3031, 3027, 3027, 3024, 3019, 3017, 3016, 3012, 3012, 3005, 2983, 1524, 1520, 1516, 1506, 1505, 1500, 1497, 1492, 1490, 1487, 1486, 1484, 1482, 1479, 1475, 1473, 1471, 1470, 1468, 1464, 1462, 1459, 1457, 1445, 1409, 1406, 1398, 1392, 1380, 1378, 1377, 1373, 1372, 1367, 1361, 1350, 1274, 1264, 1258, 1257, 1255, 1243, 1240, 1238, 1214, 1190, 1190, 1187, 1076, 1050, 1047, 1043, 1040, 1039, 1038, 1037, 1036, 979, 971, 955, 950, 941, 925, 919, 918, 915, 912, 907, 904, 902, 900, 898, 795, 780, 777, 774, 682, 556, 528, 521, 515, 512, 500, 486, 485, 482, 472, 465, 460, 454, 402, 396, 386, 372, 368, 360, 358, 349, 345, 336, 319, 306, 293, 288, 278, 274, 273, 264, 262, 257, 251, 240, 230, 220, 207, 203, 188, 179, 166, 156, 148, 142, 128, 125, 120, 116, 104, 94, 91, 82, 76, 76, 66, 58, 50, 35, 28, -14]}, "positions_Å": {"saddle 1": "O54 0.54 6.82 13.97; Hf64 2.30 10.12 14.76; O68 3.04 8.14 14.26; Hf74 4.55 11.90 16.42; O78 1.00 4.98 15.88; O81 3.44 5.42 15.17; O82 3.06 10.44 16.63; O83 0.97 8.60 15.87; Hf84 2.01 6.85 15.44; Hf94 2.60 10.03 18.61; C95 2.55 11.05 22.70; C96 2.34 9.71 21.99; C97 0.89 9.27 22.23; C98 3.29 8.69 22.60; O99 2.58 9.84 20.59; H100 2.36 10.93 23.77; H101 3.58 11.40 22.58; H102 1.88 11.82 22.32; H103 0.19 9.94 21.72; H104 0.66 9.28 23.30; H105 0.71 8.26 21.86; H106 3.16 7.70 22.16; H107 3.10 8.60 23.68; H108 4.33 8.99 22.47; C109 0.02 12.46 20.16; C110 -0.20 11.75 18.83; C111 -0.38 12.81 17.74; C112 -1.41 10.83 18.89; O113 0.93 10.97 18.50; H114 0.89 13.12 20.10; H115 -0.86 13.07 20.42; H116 0.18 11.74 20.96; H117 -1.24 13.45 17.95; H118 0.51 13.44 17.70; H119 -0.52 12.31 16.78; H120 -1.51 10.30 17.95; H121 -1.28 10.10 19.69; H122 -2.33 11.40 19.09; C123 3.85 13.07 20.24; C124 4.91 12.21 19.57; C125 5.96 13.12 18.94; C126 5.60 11.24 20.52; O127 4.23 11.43 18.55; H128 4.28 13.68 21.04; H129 3.40 13.72 19.49; H130 3.07 12.45 20.67; H131 5.49 13.87 18.30; H132 6.69 12.54 18.36; H133 6.49 13.66 19.72; H134 6.10 11.78 21.32; H135 4.87 10.56 20.96; H136 6.34 10.66 19.97; C137 2.07 6.67 19.93; C138 3.20 7.00 18.96; C139 3.52 5.73 18.19; C140 4.49 7.46 19.63; O141 2.74 8.01 18.04; H142 2.37 5.92 20.66; H143 1.75 7.57 20.45; H144 1.22 6.28 19.37; H145 3.88 4.96 18.86; H146 4.31 5.96 17.47; H147 2.63 5.33 17.69; H148 4.86 6.71 20.34; H149 4.35 8.39 20.18; H150 5.25 7.61 18.86", "the path's end": "O54 0.18 17.70 13.93; Hf64 2.26 10.13 14.81; O68 2.80 19.02 14.22; O72 3.46 13.94 16.90; Hf74 4.78 12.05 16.17; O78 0.79 15.86 15.75; Hf79 1.68 14.02 15.20; O81 3.21 16.16 14.84; O82 2.87 11.09 16.79; O83 0.77 19.48 15.83; Hf84 1.88 17.64 15.42; Hf94 2.53 12.46 18.12; C95 1.55 12.46 22.19; C96 1.67 11.33 21.17; C97 0.36 10.55 21.12; C98 2.82 10.39 21.55; O99 1.95 11.87 19.88; H100 1.42 12.05 23.19; H101 2.45 13.08 22.19; H102 0.69 13.10 21.96; H103 -0.47 11.22 20.90; H104 0.17 10.07 22.08; H105 0.40 9.78 20.35; H106 2.99 9.68 20.75; H107 2.57 9.84 22.46; H108 3.74 10.94 21.73; C109 -0.09 14.38 19.34; C110 -0.37 13.65 18.03; C111 -1.37 14.48 17.24; C112 -0.94 12.26 18.25; O113 0.90 13.50 17.33; H114 0.29 15.38 19.12; H115 -1.01 14.49 19.92; H116 0.63 13.85 19.95; H117 -2.30 14.54 17.79; H118 -1.00 15.50 17.12; H119 -1.61 14.00 16.28; H120 -1.14 11.78 17.29; H121 -0.25 11.63 18.80; H122 -1.88 12.30 18.81; C123 4.85 13.41 20.46; C124 5.57 12.68 19.34; C125 6.54 13.64 18.66; C126 6.31 11.45 19.86; O127 4.59 12.20 18.39; H128 5.56 13.80 21.18; H129 4.29 14.26 20.05; H130 4.16 12.75 20.97; H131 6.02 14.54 18.31; H132 7.03 13.16 17.81; H133 7.30 13.96 19.38; H134 7.07 11.74 20.60; H135 5.61 10.76 20.34; H136 6.80 10.93 19.04; C137 1.63 18.49 19.09; C138 2.95 18.01 18.50; C139 3.39 16.71 19.16; C140 4.35 8.25 18.64; O141 2.75 17.76 17.13; H142 1.70 18.64 20.17; H143 1.33 19.43 18.62; H144 0.85 17.75 18.89; H145 3.52 16.83 20.24; H146 4.35 16.39 18.73; H147 2.65 15.93 18.97; H148 4.61 8.41 19.69; H149 4.02 9.20 18.21; H150 5.24 7.91 18.11"}, "notes_on_the_results": {"doubts": ["In saddle 1 the molecule comes within 2.2 Å of its periodic image, so the values are those of a crowded layer."]}}, {"sort": "scission of its Hf–OtBu bond", "equation": "Hf(OtBu)₄ → Hf(OtBu)₃* + OtBu* (path 2 of 2)", "reacting_bonds": {"where_the_path's_search_began": "with the molecule's Hf brought to an O atom bonded to two Hf, and its O to a Hf atom bonded to five O, across the bond between those", "bonds_to_form": ["Hf94–O82", "O141–Hf74"], "bonds_to_break": ["Hf94–O141"], "bonds_free_to_break_or_stay": ["O82–Hf74"]}, "outcome": "One saddle was found on the path.", "doubts": ["Some of these results are doubtful; see the notes after them."], "values": [{"quantity": "barrier, from the bound molecule to the highest saddle", "eV": {"r²SCAN+rVV10": 0.47, "HSE06-D3(BJ)": 0.47, "optB88-vdW": 0.43, "rev-vdW-DF2": 0.44, "ωB97M-V": 0.5}, "agreement": "The slab's 5 methods with dispersion span 0.07 eV, or 15% of r²SCAN+rVV10's value."}, {"quantity": "energy of the highest saddle, from the reactants apart", "eV": {"r²SCAN+rVV10": -3.25, "HSE06-D3(BJ)": -3.42, "optB88-vdW": -3.24, "rev-vdW-DF2": -2.54, "ωB97M-V": -3.56}, "agreement": "The slab's 5 methods with dispersion agree on the sign, and span 1.02 eV, or 31% of r²SCAN+rVV10's value."}, {"quantity": "reaction energy with all the products on the surface, from the reactants apart", "eV": {"r²SCAN+rVV10": -3.72, "HSE06-D3(BJ)": -3.95, "optB88-vdW": -3.7, "rev-vdW-DF2": -3.03, "ωB97M-V": -4.03}, "agreement": "The slab's 5 methods with dispersion agree on the sign, and span 1.00 eV, or 27% of r²SCAN+rVV10's value."}], "states": [{"state": "the saddle", "is": "a saddle", "energy_eV": -3.25, "lengths_Å": {"Hf94–O82": 1.96, "O141–Hf74": 2.03, "Hf94–O141": 2.87, "O82–Hf74": 2.15}, "angles_deg": {"O141–Hf94–O82": 59, "Hf74–O82–Hf94": 130, "Hf94–O141–Hf74": 97, "O82–Hf74–O141": 73}, "imaginary_wavenumber_per_cm": 49, "bonded_neighbours_Å": {"Hf74": "O77 1.99, O72 2.01, O141 2.03, O82 2.15, O58 2.15, O66 2.58", "O82": "Hf94 1.96, Hf64 2.06, Hf74 2.15", "Hf94": "O127 1.92, O99 1.93, O82 1.96, O113 2.14, O83 2.56", "O141": "C138 1.43, Hf74 2.03"}, "bader_charges_e": {"Hf74": 2.7, "O82": -1.32, "Hf94": 2.67, "O141": -1.23, "sum over the atoms from the gas": 0.03}, "gap_eV": {"r²SCAN+rVV10": 3.71, "HSE06-D3(BJ)": 4.82}, "dipole_e_Å": 0.15, "other_bonds_since_the_reactants": "O83–Hf94 and Hf84–O113 formed"}, {"state": "the path's end", "is": "a minimum", "energy_eV": -3.72, "lengths_Å": {"Hf94–O82": 2.0, "O141–Hf74": 1.94, "Hf94–O141": 4.36, "O82–Hf74": 2.15}, "bonded_neighbours_Å": {"Hf74": "O141 1.94, O77 2.00, O82 2.15, O58 2.15, O66 2.25, O72 2.29", "O82": "Hf94 2.00, Hf74 2.15, Hf64 2.15", "Hf94": "O127 1.90, O99 1.92, O82 2.00, O113 2.17, O83 2.20", "O141": "C138 1.40, Hf74 1.94"}, "bader_charges_e": {"Hf74": 2.73, "O82": -1.34, "Hf94": 2.65, "O141": -1.24, "sum over the atoms from the gas": 0.04}, "gap_eV": {"r²SCAN+rVV10": 3.94, "HSE06-D3(BJ)": 5.05}, "dipole_e_Å": 0.26, "other_bonds_since_the_reactants": "O72–Hf79, O83–Hf94 and Hf84–O113 formed"}], "notes_on_the_results": {"doubts": ["In the saddle the molecule comes within 2.3 Å of its periodic image, so the values are those of a crowded layer."]}}], "rates": {"about": "Rates are by transition-state theory, from each named method's energies on r²SCAN+rVV10's structures, with a value for each temperature. The spread is the range of the methods' logarithms. rev-vdW-DF2 and optB88-vdW are close kin, so their agreement shows little. Gases are ideal, with their translation, rigid rotation, symmetry number and spin. Calculated vibrations are r²SCAN+rVV10's harmonic ones, of the whole molecule and of the surface's light atoms that it engages. A small imaginary one counts as real, and any under 50 cm⁻¹ is raised to that. Every site is taken to cover 0.2 nm², to match the calculated one, to ignore its neighbours and to trap each molecule that strikes it while it's empty. Desorption follows from that by detailed balance. “At once” marks a constant over kT/h, about 10¹³ s⁻¹, where this theory fails and no spread is given. A reaction's rate is how fast an unreacted site is converted for good, if that were its only reaction. A product can fall back until its by-product leaves, or until a further step uses it up, which is assumed to take a second. Only the time that a site spends unreacted is counted, so a rate can exceed that step's. The rate includes the wait for a molecule, so it can't exceed the collisions, and methods that all reach that limit may still differ on the barrier. Tunnelling, other conformers and a weakly bound molecule's free gliding are left out, so the spread isn't the whole error. These are single steps on an ideal face, and not rates of growth.", "celsius": [150, 250, 350, 450], "gas_pressure_Pa": 10, "log10_collisions_with_a_site_per_second": [4.1, 4.0, 4.0, 4.0], "the_whole_molecule": {"vibrations": "calculated", "entropy_of_adsorption_J_per_mol_K_at_250_C_and_1_bar": -307, "desorption": {"log10_prefactor_per_second_at_250_C": 23.9, "arrhenius_activation_energy_eV_at_250_C": {"r²SCAN+rVV10": 3.61, "rev-vdW-DF2": 2.86, "optB88-vdW": 3.55, "HSE06-D3(BJ)": 3.77, "ωB97M-V": 3.95}, "log10_rate_constant_per_second": {"r²SCAN+rVV10": [-19.1, -10.9, -5.3, -1.3], "rev-vdW-DF2": [-10.3, -3.7, 0.7, 3.9], "optB88-vdW": [-18.5, -10.4, -4.9, -1.0], "HSE06-D3(BJ)": [-21.1, -12.5, -6.7, -2.5], "ωB97M-V": [-23.2, -14.2, -8.1, -3.7], "spread": [12.9, 10.5, 8.8, 7.6]}}, "log10_share_of_sites_taken_if_it_did_not_react": {"r²SCAN+rVV10": [0.0, 0.0, 0.0, 0.0], "rev-vdW-DF2": [0.0, 0.0, 0.0, -0.3], "optB88-vdW": [0.0, 0.0, 0.0, 0.0], "HSE06-D3(BJ)": [0.0, 0.0, 0.0, 0.0], "ωB97M-V": [0.0, 0.0, 0.0, 0.0], "spread": [0.0, 0.0, 0.0, 0.3]}}, "reactions": [{"equation": "Hf(OtBu)₄ → Hf(OtBu)₃* + OtBu* (path 1 of 2)", "note": "By r²SCAN+rVV10 at 450 °C its product mostly falls back, so its rate rests on the assumed further step, and would be higher if that is quicker.", "vibrations": "calculated", "over_its_transition_state_from_the_bound_molecule": {"log10_prefactor_per_second_at_250_C": 12.5, "arrhenius_activation_energy_eV_at_250_C": {"r²SCAN+rVV10": 1.05, "rev-vdW-DF2": 0.97, "optB88-vdW": 1.05, "HSE06-D3(BJ)": 1.12, "ωB97M-V": 1.05}, "log10_rate_constant_per_second": {"r²SCAN+rVV10": [0.0, 2.4, 4.0, 5.1], "rev-vdW-DF2": [1.0, 3.2, 4.7, 5.7], "optB88-vdW": [0.0, 2.4, 4.0, 5.2], "HSE06-D3(BJ)": [-0.8, 1.7, 3.4, 4.7], "ωB97M-V": [0.0, 2.4, 4.0, 5.2], "spread": [1.8, 1.5, 1.3, 1.0]}}, "log10_reverse_rate_constant_per_second": {"r²SCAN+rVV10": [-5.5, -2.1, 0.3, 2.0], "rev-vdW-DF2": [-3.6, -0.5, 1.6, 3.1], "optB88-vdW": [-3.7, -0.6, 1.5, 3.0], "HSE06-D3(BJ)": [-6.3, -2.7, -0.3, 1.5], "ωB97M-V": [-5.7, -2.2, 0.2, 1.9], "spread": [2.7, 2.2, 1.9, 1.6]}, "log10_rate_of_first_reaching_its_product_per_site_per_second": {"r²SCAN+rVV10": [0.0, 2.3, 3.7, 3.9], "rev-vdW-DF2": [1.0, 3.1, 3.9, 3.9], "optB88-vdW": [0.0, 2.4, 3.7, 3.9], "HSE06-D3(BJ)": [-0.8, 1.7, 3.3, 3.9], "ωB97M-V": [0.0, 2.4, 3.7, 3.9], "spread": [1.8, 1.4, 0.6, 0.0]}, "log10_rate_per_site_per_second_if_it_were_the_only_reaction": {"r²SCAN+rVV10": [0.0, 2.3, 3.4, 3.1], "rev-vdW-DF2": [1.0, 3.0, 3.0, 2.4], "optB88-vdW": [0.0, 2.3, 2.5, 2.1], "HSE06-D3(BJ)": [-0.8, 1.7, 3.2, 3.1], "ωB97M-V": [0.0, 2.4, 3.5, 3.2], "spread": [1.8, 1.3, 1.0, 1.1]}}, {"equation": "Hf(OtBu)₄ → Hf(OtBu)₃* + OtBu* (path 2 of 2)", "note": "By r²SCAN+rVV10 at 150 °C its product mostly falls back, so its rate rests on the assumed further step, and would be higher if that is quicker.", "vibrations": "calculated", "over_its_transition_state_from_the_bound_molecule": {"log10_prefactor_per_second_at_250_C": 12.5, "arrhenius_activation_energy_eV_at_250_C": {"r²SCAN+rVV10": 0.47, "rev-vdW-DF2": 0.45, "optB88-vdW": 0.44, "HSE06-D3(BJ)": 0.47, "ωB97M-V": 0.5}, "log10_rate_constant_per_second": {"r²SCAN+rVV10": [6.9, 7.9, 8.7, 9.2], "rev-vdW-DF2": [7.2, 8.2, 8.9, 9.4], "optB88-vdW": [7.3, 8.3, 9.0, 9.5], "HSE06-D3(BJ)": [6.9, 8.0, 8.7, 9.2], "ωB97M-V": [6.5, 7.7, 8.4, 9.0], "spread": [0.8, 0.6, 0.6, 0.5]}}, "log10_reverse_rate_constant_per_second": {"r²SCAN+rVV10": [6.0, 7.1, 7.8, 8.3], "rev-vdW-DF2": [5.7, 6.8, 7.6, 8.1], "optB88-vdW": [6.1, 7.1, 7.9, 8.4], "HSE06-D3(BJ)": [5.3, 6.5, 7.3, 7.9], "ωB97M-V": [6.1, 7.2, 7.9, 8.4], "spread": [0.8, 0.7, 0.6, 0.5]}, "log10_rate_of_first_reaching_its_product_per_site_per_second": {"r²SCAN+rVV10": [4.1, 4.0, 4.0, 4.0], "rev-vdW-DF2": [4.1, 4.0, 4.0, 4.0], "optB88-vdW": [4.1, 4.0, 4.0, 4.0], "HSE06-D3(BJ)": [4.1, 4.0, 4.0, 4.0], "ωB97M-V": [4.1, 4.0, 4.0, 4.0], "spread": [0.0, 0.0, 0.0, 0.0]}, "log10_rate_per_site_per_second_if_it_were_the_only_reaction": {"r²SCAN+rVV10": [0.8, 0.8, 0.8, 0.8], "rev-vdW-DF2": [1.5, 1.4, 1.3, 1.0], "optB88-vdW": [1.2, 1.1, 1.1, 1.1], "HSE06-D3(BJ)": [1.6, 1.4, 1.3, 1.3], "ωB97M-V": [0.4, 0.5, 0.6, 0.6], "spread": [1.2, 0.9, 0.7, 0.7]}}]}, "notes_on_the_results": {"doubts": ["The bound molecule comes within 2.3 Å of its periodic image, so its energy includes that contact."]}, "run_times": ["placing of the adsorbate's starts, by geometry alone: 15 s on 4 vCPUs (Intel Xeon).", "relaxations with a learned potential, and not DFT, 2 runs (150 atoms): 1 to 60 s each on one shared H100.", "anneals by molecular dynamics, and relaxations with a learned potential, and not DFT, 3 runs (150 atoms): 41 to 73 s each on one shared H100.", "search for poses with the learned potential PET-MAD-S 1.6.0 and D3 (150 atoms): 2,548 s on 16 vCPUs (Intel Xeon).", "r²SCAN+rVV10 relaxation, with the learned potential PET-MAD choosing the steps, 12 runs (93 to 150 atoms): 52 to 194 s each on 16 vCPUs (AMD EPYC).", "r²SCAN+rVV10 single point, with a search for lower electronic states, 15 runs (93 to 150 atoms): 102 to 327 s each on 16 vCPUs (AMD EPYC, Intel Xeon).", "r²SCAN+rVV10 relaxation of a molecule in the DFT code, with the learned potential PET-MAD choosing the steps (57 atoms): 172 s on 16 vCPUs (AMD EPYC).", "r²SCAN+rVV10 single point of a molecule in the DFT code, with a search for lower electronic states (57 atoms): 72 s on 16 vCPUs (AMD EPYC).", "search for the step's paths with the learned potential PET-MAD and D3(BJ) (150 atoms): 8,393 s on 16 vCPUs (AMD EPYC).", "first guesses at the step's saddles with the learned potential PET-MAD and D3(BJ) (150 atoms): 1,217 s on 16 vCPUs (AMD EPYC).", "searches for saddles and their ends with a learned potential, and not DFT, 3 runs (150 atoms): 30 to 452 s each on one shared H100.", "turning groups about their bonds, with no energies: 4 s on 4 vCPUs (AMD EPYC).", "checks of the proposed structures with the learned potential PET-MAD and D3(BJ) (150 atoms): 662 s on 8 vCPUs (AMD EPYC).", "r²SCAN+rVV10 search for saddles and their ends in the DFT code, with the learned potential PET-MAD choosing the steps, 2 runs (150 atoms): 803 to 2,727 s each on 32 vCPUs (AMD EPYC).", "rev-vdW-DF2 single point of a molecule in the DFT code, with a search for lower electronic states (57 atoms): 38 s on 16 vCPUs (AMD EPYC).", "optB88-vdW single point of a molecule in the DFT code, with a search for lower electronic states (57 atoms): 37 s on 16 vCPUs (AMD EPYC).", "HSE06-D3(BJ) single point of a molecule in the DFT code, with a search for lower electronic states (57 atoms): 13 s on one H200.", "ωB97M-V single point of a molecule in the DFT code, with a search for lower electronic states (57 atoms): 29 s on one H200.", "rev-vdW-DF2 single point, with a search for lower electronic states, 2 runs (93 to 150 atoms): 64 to 113 s each on 16 vCPUs (AMD EPYC).", "optB88-vdW single point, with a search for lower electronic states, 2 runs (93 to 150 atoms): 50 to 61 s each on 16 vCPUs (AMD EPYC).", "HSE06-D3(BJ) single point, with a search for lower electronic states, 2 runs (93 to 150 atoms): 479 to 768 s each on 16 vCPUs (AMD EPYC).", "ωB97M-V single point, with a search for lower electronic states, 2 runs (93 to 150 atoms): 1,793 to 3,082 s each on 16 vCPUs (AMD EPYC, Intel Xeon).", "rev-vdW-DF2 single points on 3 structures in the DFT code, with a search for lower electronic states (150 atoms): 435 s on 16 vCPUs (Intel Xeon).", "optB88-vdW single points on 3 structures in the DFT code, with a search for lower electronic states (150 atoms): 446 s on 16 vCPUs (AMD EPYC).", "HSE06-D3(BJ) single points on 3 structures in the DFT code, with a search for lower electronic states (150 atoms): 2,125 s on 16 vCPUs (AMD EPYC).", "ωB97M-V single points on 3 structures in the DFT code, with a search for lower electronic states (150 atoms): 6,690 s on 16 vCPUs (AMD EPYC).", "rev-vdW-DF2 single points on 4 structures in the DFT code, with a search for lower electronic states (150 atoms): 292 s on 16 vCPUs (AMD EPYC).", "optB88-vdW single points on 4 structures in the DFT code, with a search for lower electronic states (150 atoms): 354 s on 16 vCPUs (AMD EPYC).", "HSE06-D3(BJ) single points on 4 structures in the DFT code, with a search for lower electronic states (150 atoms): 2,584 s on 16 vCPUs (AMD EPYC).", "a run of the DFT code that needed more memory (150 atoms): 7,223 s on 16 vCPUs (Intel Xeon).", "ωB97M-V single points on 4 structures in the DFT code, with a search for lower electronic states (150 atoms): 5,312 s on 32 vCPUs (AMD EPYC).", "r²SCAN+rVV10 force constants by finite differences in the DFT code, 30 runs (57 to 150 atoms): 123 to 3,668 s each on 16 vCPUs (AMD EPYC, Intel Xeon)."]}